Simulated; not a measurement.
{"formula": "SiNF", "space_group": "Pmn2_1", "property": "core-level shift in X-ray photoemission", "of": {"line": "F 1s", "reference": "LiF, in space group 225"}, "method": {"name": "r²SCAN without spin–orbit coupling, with a core electron taken out of one atom in a supercell of 48 atoms, and the valence electrons relaxed (ΔSCF). Our own script subtracts the reference crystal's result", "program": "VASP 6.6.1, with our DFT code and pydefect 0.10.1 for a charged supercell's images", "known_error": "We have set no line of F against a measurement. Counted from the valence band's top, O's line in four ionic oxides came out 1.1 to 1.4 eV too high in our tests, and any such error in the reference's line makes this shift too low, unless this crystal shares it."}, "notes": ["The hole leaves the supercell charged. The screening part includes a correction of +0.90 eV for its periodic images, with the electrons' permittivity of 2.4 to 3.1 that our DFT code gives in r²SCAN.", "Counted from the valence band's top, as the known error's measurements of such crystals are too, a shift tells as much of that top as of the atom's charge. Counted from the Fermi level, as most spectra are, the line would lie higher by up to that top's real distance from the conduction band. The top is r²SCAN's, whose error differs between kinds of state, so a small shift between two crystals with unlike tops may be the functional's.", "The reference is counted from its valence band's top, so the shift is higher than it would be from its Fermi level, by up to its gap. The reference's hole is corrected for its periodic images, and that is subtracted with it.", "A positive shift is a higher binding energy than the reference's. The initial-state part is from the level's depth in the ground state, and the screening part is positive where the hole is screened less well than in the reference. Satellites, vibrations and surfaces are left out.", "The level's depth is from the crystal's own cell, and the screening part from two runs of the supercell with the same settings, with the hole and without. There the hole's atom is a species of its own, and the others may have softer PAW files.", "The reference was calculated at its measured structure.", "The remaining notes are on the crystal's structure and ground state.", "The gap in r²SCAN+rVV10 is typically 20 to 30% too narrow, by our tests."], "caution": "The crystal's structure or ground state is in some doubt; see the notes after the results.", "structure": {"cell": {"a": 2.892, "b": 4.823, "c": 4.829}, "sites": [["Si", "2a", 0, 0.1114, 0], ["N", "2a", 0, 0.984, 0.3332], ["F", "2a", 0, 0.4399, 0.0243]], "relaxed_in": "r²SCAN+rVV10", "starting_structure": "a calculated one from the Alexandria database"}, "values": {"binding_energy_shift_eV": 2.73, "initial_state_part_eV": 3.28, "screening_part_eV": -0.55, "counted_from": "the valence band's top", "reference_counted_from": "the valence band's top"}, "ground_state": {"method": "r²SCAN+rVV10", "program": "our DFT code", "energy_above_hull_meV_per_atom": 13, "magnetic_order": "none"}, "notes_on_the_results": {"notes": ["Only the shift is given, since we have no measured line of the reference to set a scale.", "The remaining notes are on the crystal's structure and ground state.", "The crystal lies 13 meV per atom above another structure of this formula, one from our own calculations in space group Pca2_1."]}, "run_times": {"this_property": ["Our DFT code, r²SCAN DFPT permittivity and Born charges with their ground state (6 atoms, 128 k-points, further k-points of its own for the field's response): 14 s on 4 vCPUs (AMD EPYC).", "pydefect, image-charge correction, 2 runs: 2 s each on 4 vCPUs (AMD EPYC).", "Our DFT code, r²SCAN DFPT permittivity and Born charges with their ground state (2 atoms, 8×8×8 k-mesh, further k-points of its own for the field's response): 19 s on 4 vCPUs (Intel Xeon).", "Its runs, timed or not, include those on its reference."]}}